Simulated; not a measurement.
{"formula": "BaZrSeS2", "space_group": "P4/mmm", "property": "refractive index and optical absorption", "method": {"name": "r²SCAN+rVV10 by independent particles, moved to HSE06's gap, without excitons, local fields, phonons or spin–orbit coupling", "program": "dft", "known_error": "In our tests on 54 crystals with direct gaps over 1.2 eV, it missed the refractive index measured below the gap by 3% on average, while Abbe numbers were about a quarter too high, and absorption near the edge was often only half the measured."}, "notes": ["The onsets share the error of HSE06's gap. In our tests on 150 semiconductors to which it gave 1 to 4 eV, HSE06 missed the measured gap by 0.3 eV on average, and was up to about 1 eV too narrow in ionic ones."], "caution": "Some of these results are doubtful; see the notes after them.", "values": {"refractive_index_at_long_wavelengths": 2.95, "electronic_permittivity": 8.72, "refractive_index_at_589_nm": 3.44, "refractive_index_at_589_nm_by_polarisation": {"across c": 3.36, "along c": 3.61}, "birefringence_at_long_wavelengths": 0.004, "birefringence_at_589_nm": 0.25, "abbe_number": null, "onset_of_direct_absorption_at_1_per_μm_eV": 1.46, "onset_above_band_gap_eV": 0.43, "onset_of_direct_absorption_at_10_per_μm_eV": 1.89, "direct_absorption_at_589_nm_per_μm": 18, "efficiency_of_an_ideal_solar_cell_0.5_μm_thick_by_direct_absorption_percent": 21.2}, "structure": {"cell": {"a": 5.002, "c": 5.273}, "sites": [["Ba", "1a", 0, 0, 0], ["Zr", "1d", 0.5, 0.5, 0.5], ["Se", "1c", 0.5, 0.5, 0], ["S", "2e", 0, 0.5, 0.5]], "relaxed_in": "r²SCAN+rVV10", "starting_structure": "a calculated one from the Alexandria database"}, "ground_state": {"method": "r²SCAN+rVV10", "program": "dft", "energy_above_hull_meV_per_atom": 59, "magnetic_order": "none"}, "notes_on_the_results": {"notes": ["Every transition is moved up by 0.38 eV, which makes the least direct gap 1.35 eV, as in HSE06. The band gap in HSE06 is 1.03 eV, and without phonons nothing is absorbed between the two.", "The transition across r²SCAN+rVV10's least direct gap, at Γ, is allowed: its Kane energy 2|p|²/m is 1.68 eV, as a mean over polarisations (2.5 across c and 0.00 along c). That is summed over the 2 transitions within about 0.03 eV of the lowest. Another strong transition lies only 0.13 eV higher, and isn't counted.", "Some polarisation reaches 1 per μm at 1.41 eV, and at 1.50 eV all of them do, a spread of 0.09 eV. By axis, it is first reached at 1.41 eV across c and 1.50 eV along c.", "Up to 8 eV, the mean ε₂, smoothed by 0.1 eV, has peaks of 11 at 3.7 eV and 6.5 at 6.6 eV.", "Light of 589 nm lies above the direct gap, so the index there is the real part of a complex one, which we haven't tested and which can change fast with the wavelength. The mean index doesn't rise from 656 nm to 486, where it is 3.59 and 3.25, so it has no Abbe number.", "Sunlight (AM1.5G) offers 46.5 mA/cm² above the band gap of 1.03 eV, of which a film 500 nm thick on a mirror, with no reflection at its front, absorbs 31.5 by direct transitions. With only the radiative loss of a perfect absorber with that gap, a film's efficiency would be 21.2%. With so indirect a gap a real film also absorbs with a phonon's help, as silicon does, and could be far more efficient.", "Spin–orbit coupling, which is left out, narrows the band gap by 0.05 eV, and may move the onsets by as much.", "The remaining notes are on the crystal's structure and ground state.", "At its size, the gap in r²SCAN+rVV10 is typically 20 to 40% too narrow, by our tests, and can be under half the real one."]}, "run_times": {"this_property": ["HSE06 single point with band energies (5 atoms, 108 k-points, bands at 8 k-points): 15 s on 16 vCPUs (AMD EPYC).", "r²SCAN+rVV10 single point with independent-particle optics (5 atoms, 250 k-points, 60 bands, k·p interpolation between the k-points): 26 s on 4 vCPUs (AMD EPYC).", "r²SCAN+rVV10 single point with independent-particle optics (5 atoms, 250 k-points, 1 k-point for the optics, 19 empty bands): 12 s on 4 vCPUs (AMD EPYC).", "Together these used 6.5 vCPU-minutes."]}}